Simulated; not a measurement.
{"formula": "U2ScB6C3", "space_group": "P6/mmm", "property": "altermagnetism and spin splitting", "method": {"name": "r²SCAN", "program": "dft", "known_error": "Its classing of a given order agreed with a second analysis for all 137 antiferromagnets in our tests, so it is as sure as the calculated order and structure."}, "notes": ["The values leave out spin–orbit coupling.", "The remaining notes are on the crystal's structure and ground state.", "A partly filled 5f shell has several states in r²SCAN, and a calculation can end in one that is up to 0.1 eV per atom above the lowest, with another gap and another ranking of the magnetic orders. In our tests, r²SCAN's volumes for metals with moments on uranium ran from 4% too small to 7% too large. In our tests against measurement, r²SCAN bound uranium's carbides too weakly, by 0.05 to 0.3 eV per atom, and most where they have least carbon.", "The moments on uranium are the spins alone, without the orbital moment, which opposes the spin and is usually as large or larger. The real moments on uranium, and their order, may be quite different, and in many such metals they vanish.", "DFT can miss strong correlation in the 5f bands of uranium, so the real states at the Fermi level may be quite different.", "r²SCAN can give a metal moments that are too large, or that the real one lacks, and can choose the wrong order."], "values": {"is_altermagnet": false, "largest_spin_moment_within_a_sphere_μB": 1.56}, "structure": {"cell": {"a": 6.527, "c": 3.431}, "sites": [["U", "2c", "1/3", "2/3", 0], ["Sc", "1a", 0, 0, 0], ["B", "6k", 0.2721, 0, 0.5], ["C", "3g", 0.5, 0, 0.5]], "relaxed_in": "r²SCAN", "starting_structure": "a calculated one from the Open Quantum Materials Database"}, "ground_state": {"method": "r²SCAN", "program": "dft", "energy_above_hull_meV_per_atom": 0, "magnetic_order": "antiferromagnetic"}, "notes_on_the_results": {"notes": ["In the calculated order, spins are parallel out to 3.43 Å, and opposed in 2/3 of the U–U pairs at 3.77 Å and in 2/3 at 5.10 Å. The real crystal's pattern can be another.", "It isn't an altermagnet, since a translation takes one spin's atoms to the other's, which makes the two spins' bands the same at every k-point. None of the orders that were searched is one."]}}